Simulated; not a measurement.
{"formula": "DyOs2Si2", "space_group": "I4/mmm", "property": "vacancy", "of": {"defect": "Si vacancy", "charge": 0}, "method": {"name": "r²SCAN supercell, relaxed in a fixed cell", "program": "our DFT code", "known_error": "In 25 pure metals the vacancy's energy was 0.3 eV from the measured one on average and up to 1.1 eV off; no alloy or metallic compound was checked, and of magnetic compounds only two oxides, whose O vacancies were 0.3 and 0.9 eV too high."}, "notes": ["It is in a supercell of 50 atoms that repeats every 9.3 Å.", "The 4f electrons of Dy are held in the core, so their moments are left out, and their number can't change beside a vacancy.", "In the compound the chemical potential of Si is at most its element's, and wherever it is lower, the vacancy costs less by as much.", "The values leave out spin–orbit coupling.", "The remaining notes are on the crystal's structure and ground state.", "Dy is calculated as trivalent, with its 4f electrons held in the core, so their moment and levels are left out. Its PAW file is pslibrary's, regenerated with an added f projector that was set by agreement with VASP.", "The ground state's values with spin–orbit coupling are our DFT code's without it, plus the changes that VASP finds in r²SCAN, since our DFT code can't add it with our PAW files that hold 4f electrons in the core."], "structure": {"cell": {"a": 4.157, "c": 9.605}, "sites": [["Dy", "2a", 0, 0, 0], ["Os", "4d", 0, 0.5, 0.25], ["Si", "4e", 0, 0, 0.3711]], "relaxed_in": "r²SCAN", "starting_structure": "a calculated one from the Materials Project"}, "values": {"formation_energy_with_its_atom_put_in_its_element_eV": 4.59, "the_same_with_no_atom_moved_eV": 5.3, "element_as": "Si (space group Fd-3m)", "change_of_net_moment_without_4f_moments_muB": 0.0}, "ground_state": {"method": "r²SCAN", "program": "our DFT code", "energy_above_hull_meV_per_atom": 0, "magnetic_order_without_4f_moments": "none"}, "notes_on_the_results": {"notes": ["Relaxing moves the nearest atoms: 4 Os by 0.08 to 0.42 Å inwards; 1 Si by 0.03 Å outwards. The distances that shorten by 0.4 Å or more, to under 3.6 Å, are 2 Os–Os from 2.94 to 2.49 Å.", "A learned potential (PET-OMat) gave DFT its first guess, and found no other low minimum by pushing the atoms around this vacancy. From the undistorted crystal, DFT reached the same energy."]}, "run_times": {"this_property": ["The learned potential PET-OMat, relaxations of a supercell with a vacancy (49 atoms, 1 defect position): 49 s on 16 vCPUs (AMD EPYC).", "Our DFT code, r²SCAN relaxation in a fixed cell, 3 runs (3×3×3 k-mesh): from 1.8 min (50 atoms, 4 steps) to 3.2 min (49 atoms, 8 steps) on 16 vCPUs (Intel Xeon), summing to 7.6 min.", "Our DFT code, r²SCAN single point, 7 runs: from 34 s (5 atoms, 2,000 k-points) to 8.6 min (49 atoms, 200 k-points) on 16 vCPUs (Intel Xeon), summing to 19 min.", "Our DFT code, r²SCAN single point (5 atoms, 270 k-points): 14 s on 4 vCPUs (Intel Xeon).", "Together these used 7.3 vCPU-hours.", "Its runs, timed or not, include those on the perfect crystal, but not any shared ones behind its element's energy."]}}